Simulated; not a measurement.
{"formula": "Pd2AuIn", "space_group": "Pmma", "property": "Bader charges", "method": {"name": "r²SCAN, with Bader's analysis of the density", "program": "our DFT code", "known_error": "In our tests on over 100 crystals, our DFT code's and VASP's mean charges of an element differed by 0.01 e in the median, and by about 0.3 e at most, in perchlorates, where our DFT code's match a calculation with all the electrons."}, "notes": ["Sites are numbered by element in the order of the structure's list, and are given only where an element's atoms differ by 0.05 e or more.", "A Bader charge is not an oxidation state: in a salt it's usually smaller, and in an alloy it also counts how the atoms share the space.", "Our own script averages the atoms' charges, and gives any maximum of the density on a bond between two like atoms of a non-metal or metalloid to those atoms.", "Electrons between the atoms, as in an electride, count as an atom's unless the density has a maximum there.", "The values leave out spin–orbit coupling."], "values": {"mean_charges_e": {"Pd": -0.25, "Au": -0.28, "In": 0.78}, "charges_of_unlike_sites_e": {"Pd1": -0.39, "Pd2": -0.11}, "mean_basin_volumes_Å3": {"Pd": 16.7, "Au": 18.3, "In": 15.2}}, "structure": {"cell": {"a": 4.227, "b": 3.807, "c": 8.316}, "sites": [["Pd", "2e", 0.25, 0, 0.1167], ["Pd", "2e", 0.25, 0, 0.6262], ["Au", "2f", 0.25, 0.5, 0.3777], ["In", "2f", 0.25, 0.5, 0.8602]], "relaxed_in": "r²SCAN", "starting_structure": "a calculated one from the Alexandria database"}, "ground_state": {"method": "r²SCAN", "program": "our DFT code", "energy_above_hull_meV_per_atom": 49, "magnetic_order": "none"}, "notes_on_the_results": {"notes": ["The remaining notes are on the crystal's structure and ground state.", "The crystal lies 49 meV per atom above another structure of this formula, one from OQMD in space group P4/mmm."]}, "run_times": {"this_property": ["Our DFT code, r²SCAN single point with Bader charges (8 atoms, 660 k-points): 33 s on 4 vCPUs (Intel Xeon)."]}}